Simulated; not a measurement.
{"formula": "Rh3PdGa2", "space_group": "Pmc2_1", "property": "plasma frequency and Fermi velocity", "method": {"name": "r²SCAN", "program": "The DFT code and BoltzTraP2 26.3.1", "known_error": "In our tests on 28 metals, its plasma frequencies missed the measured ones by 13% in the median and were mostly too high, most of all in the magnets Fe and FeSn, at 1.7 and 2.6 times the measured."}, "notes": ["BoltzTraP2 interpolated the bands from 1404 irreducible k-points. The sums over the Fermi surface are at 300 K, without spin–orbit coupling. The plasma frequency is Drude's, unscreened. All electrons are taken to have one mean free path λ, which isn't calculated. Correlations that make electrons heavier are left out."], "structure": {"cell": {"a": 4.125, "b": 7.654, "c": 5.293}, "sites": [["Rh", "2a", 0, 0.0286, 0], ["Rh", "2a", 0, 0.3183, 0.3558], ["Rh", "2b", 0.5, 0.18, 0.7046], ["Pd", "2b", 0.5, 0.4687, 0.0643], ["Ga", "2a", 0, 0.3456, 0.8356], ["Ga", "2b", 0.5, 0.1472, 0.2278]], "relaxed_in": "r²SCAN", "starting_structure": "a calculated one from the Alexandria database"}, "values": {"plasma_frequency_eV": 2.56, "rms_fermi_velocity_1e5_m_per_s": 2.36, "resistivity_times_mean_free_path_1e-16_ohm_m2": 19.5, "lowest_plasma_frequency_eV": 2.14, "highest_plasma_frequency_eV": 2.87, "resistivity_times_mean_free_path_along_best_axis_1e-16_ohm_m2": 15.2, "resistivity_times_mean_free_path_along_worst_axis_1e-16_ohm_m2": 27.3}, "ground_state": {"method": "r²SCAN", "program": "dft", "energy_above_hull_meV_per_atom": 10, "magnetic_order": "none"}, "notes_on_the_results": {"notes": ["The plasma frequency is 2.87 eV along a, 2.62 along c and 2.14 along b, with a root mean square of 2.56. On their own k-mesh, these sums have 0.63 states per eV and atom at the Fermi level.", "The resistivity times λ is 15.2 × 10⁻¹⁶ Ω m² along a, 19.4 along c and 27.3 along b, with a harmonic mean of 19.5."]}, "run_times": {"this_property": ["r²SCAN single point with band energies, 8 runs (12 atoms, 280 k-points): from 15 s (bands at 90 k-points) to 47 s (bands at 539 k-points) on 16 vCPUs (AMD EPYC), summing to 4.6 min.", "BoltzTraP2, band interpolation and Boltzmann transport, 4 runs (12 atoms, 8 bands): from 3 s (90 irreducible k-points) to 11 s (1,404 irreducible k-points) on 4 vCPUs (Intel Xeon), summing to 22 s.", "Together these used 75 vCPU-minutes."]}}